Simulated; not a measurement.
{"formula": "NaScTe4", "space_group": "P4/nbm", "property": "Bader charges", "method": {"name": "r²SCAN+rVV10, with Bader's analysis of the density", "program": "our DFT code", "known_error": "In our tests on over 100 crystals, our DFT code's and VASP's mean charges of an element differed by 0.01 e in the median, and by about 0.3 e at most, in perchlorates, where our DFT code's match a calculation with all the electrons."}, "notes": ["A Bader charge is not an oxidation state: in a salt it's usually smaller, and in an alloy it also counts how the atoms share the space.", "Our own script averages the atoms' charges, and gives any maximum of the density on a bond between two like atoms of a non-metal or metalloid to those atoms.", "The values leave out spin–orbit coupling."], "caution": "The crystal's structure or ground state is in some doubt; see the notes after the results.", "structure": {"origin_choice": 2, "cell": {"a": 6.64, "c": 7.82}, "sites": [["Na", "2a", 0.25, 0.25, 0], ["Sc", "2b", 0.25, 0.25, 0.5], ["Te", "8m", 0.1008, 0.8992, 0.2766]], "relaxed_in": "r²SCAN+rVV10", "starting_structure": "a calculated one from the Alexandria database"}, "values": {"mean_charges_e": {"Na": 0.86, "Sc": 1.65, "Te": -0.63}, "mean_basin_volumes_Å3": {"Na": 10.1, "Sc": 12.1, "Te": 37.5}}, "ground_state": {"method": "r²SCAN+rVV10", "program": "our DFT code", "energy_above_hull_meV_per_atom": 55, "magnetic_order": "none"}, "notes_on_the_results": {"notes": ["The remaining notes are on the crystal's structure and ground state.", "In r²SCAN+rVV10, a gap as narrow as this crystal's is often half the real one, or less.", "Spin–orbit coupling takes the ground state's density of states at the Fermi level from 0.00 to 0.10 per eV per atom."]}, "run_times": {"this_property": ["Our DFT code, r²SCAN+rVV10 single point with Bader charges (12 atoms, 256 k-points): 47 s on 4 vCPUs (Intel Xeon)."]}}